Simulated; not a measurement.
{"material": "amorphous Ge₈Se₆₀Te₃₂", "nominal_atomic_percent": {"Ge": 8.0, "Se": 60.0, "Te": 32.0}, "how_its_cells_were_made": "A learned potential (a NEP) cooled 6 melts of about 100 atoms (starting temperature 1200 K) at 0.7 K/ps, under 0.3 GPa, and another, PET-MAD, annealed them. VASP, in r²SCAN+rVV10 without spin, then relaxed each glass's atoms and volume at 0 K. The melts were cooled under a load, which was chosen to bring six trial glasses near their measured densities. So fast a quench leaves more disorder than a real glass has, and the composition may really crystallise or unmix.", "cell": "Number 2 of 5. One cell's values scatter about the glass's.", "atoms_in_the_cell": {"Ge": 8, "Se": 60, "Te": 32}, "structure": {"method": "A learned potential's quench, last relaxed in r²SCAN+rVV10 by our DFT code.", "cubic_cell_side_angstrom": 14.72, "positions_angstrom": {"Ge": [[10.29, 13.98, 10.83], [3.39, 12.65, 0.1], [12.25, 4.54, 4.05], [6.03, 12.4, 2.7], [4.36, 11.2, 7.9], [3.1, 14.01, 9.87], [7.64, 0.54, 3.51], [9.77, 7.38, 4.05]], "Se": [[11.22, 9.15, 3.42], [8.12, 14.52, 9.89], [1.55, 14.03, 3.85], [1.73, 11.4, 13.61], [14.66, 4.58, 9.23], [12.5, 5.91, 5.96], [2.79, 10.36, 9.54], [9.25, 4.48, 6.93], [10.0, 14.23, 13.14], [6.34, 5.99, 9.24], [3.78, 8.14, 9.83], [4.1, 12.39, 11.39], [7.24, 4.62, 5.64], [3.19, 7.82, 13.72], [7.22, 7.28, 12.51], [9.5, 7.58, 6.41], [3.84, 13.53, 7.64], [11.98, 0.63, 9.86], [0.2, 2.28, 8.96], [1.2, 7.62, 6.42], [7.08, 9.3, 8.84], [12.16, 4.81, 13.81], [13.35, 10.55, 1.04], [11.6, 2.35, 4.51], [10.64, 11.74, 10.02], [5.19, 13.36, 13.3], [14.15, 4.82, 2.54], [5.84, 0.56, 5.06], [8.32, 11.64, 14.46], [10.4, 13.27, 2.28], [14.3, 5.15, 12.99], [6.26, 2.81, 12.21], [3.08, 4.61, 7.74], [13.81, 12.5, 6.55], [13.54, 13.91, 0.24], [2.46, 0.03, 0.75], [8.29, 2.09, 9.45], [12.91, 8.19, 12.68], [3.83, 5.86, 3.28], [0.66, 3.04, 12.87], [3.71, 1.56, 10.3], [5.56, 12.92, 5.0], [13.88, 10.04, 11.56], [7.46, 7.61, 3.32], [2.26, 2.46, 4.32], [9.47, 14.02, 4.39], [6.55, 11.57, 8.67], [14.25, 9.07, 9.46], [4.26, 11.17, 1.72], [4.37, 9.83, 6.04], [7.98, 11.01, 2.98], [10.43, 5.5, 2.77], [7.29, 5.81, 1.68], [0.08, 14.1, 12.19], [0.91, 11.05, 6.58], [0.11, 12.35, 3.11], [5.06, 6.29, 1.19], [6.64, 14.36, 1.55], [8.18, 2.76, 2.99], [8.08, 11.02, 12.18]], "Te": [[0.85, 14.71, 6.31], [11.76, 10.58, 6.48], [6.05, 9.52, 11.92], [9.39, 2.3, 0.76], [13.82, 7.94, 4.89], [7.87, 9.39, 1.02], [12.25, 0.46, 2.13], [7.97, 3.98, 13.82], [13.04, 1.39, 12.06], [5.64, 6.23, 6.93], [10.02, 12.44, 7.61], [9.2, 7.37, 10.92], [1.18, 10.25, 4.1], [2.86, 3.87, 14.27], [10.49, 9.18, 12.54], [1.64, 5.21, 5.57], [4.46, 3.35, 3.39], [9.61, 2.01, 7.2], [4.41, 4.64, 12.02], [4.14, 1.3, 13.86], [2.15, 7.11, 11.49], [7.12, 8.88, 6.25], [4.32, 2.39, 7.92], [12.13, 5.04, 9.47], [11.99, 8.56, 8.44], [12.1, 8.37, 1.07], [11.04, 3.78, 11.65], [0.48, 2.54, 2.39], [13.62, 2.0, 6.63], [1.28, 9.24, 0.12], [0.53, 13.55, 9.76], [11.6, 12.34, 14.28]]}}, "density": {"method": "The volume that VASP's r²SCAN+rVV10 gave after the learned potential's quench.", "known_error": "It was about 4% under the measured density in 32 chalcogenide glasses and films.", "g_per_cm3": 4.9}, "thermal_conductivity": {"method": "Calculated by the harmonic theory of Allen and Feldman, in r²SCAN+rVV10 without spin, by our plane-wave PAW DFT code. That relaxed the cell's atoms again at its volume, to 0.003 eV/Å, and found its force constants by perturbation theory, at 300 eV and Γ. They were interpolated to 4×4×4 wavevectors, with the long-ranged forces of the Born charges. A mode's diffusivity sums its couplings to the others by the heat flux, and we gave that sum's delta function a Gaussian's standard deviation of 0.32 meV, which is four spacings of the lower half of the modes. The modes have Bose–Einstein statistics, and the structure is frozen at every temperature. Anharmonicity, the long free paths of sound waves, any electrons' heat and a film's interfaces are left out.", "known_error": "It usually reads low, and it failed its check on changes. For about 35 chalcogenide glasses and films at room temperature, it gave a median of about 0.75 of the measured value, and 0.6 to 1.15 for eight in ten. Most bulk selenides read about 0.7, as did Ge₂Sb₂Te₅, the best-measured film, while one laboratory's films and two Te-rich glasses mostly read high. It followed the changes among bulk Ge–Ga–Se glasses, but among like tellurides it did worse than assuming none. Other temperatures are unchecked, and many such glasses soften or crystallise below 600 K.", "at_300_k_w_per_m_k": 0.138, "along_x_y_and_z_at_300_k_w_per_m_k": [0.133, 0.148, 0.133], "by_temperature_w_per_m_k": {"100 K": 0.129, "150 K": 0.134, "200 K": 0.136, "250 K": 0.137, "300 K": 0.138, "400 K": 0.139, "500 K": 0.139, "600 K": 0.139}}, "dielectric_response": {"method": "Perturbation theory in r²SCAN+rVV10 by our DFT code, on one shifted k-point, with the ions' part from the harmonic modes at Γ. One soft mode can dominate that part in a cell.", "known_error": "These weren't checked against measurements, and defect levels in a quenched cell's gap can inflate them. In 99 chalcogenide cells the electronic constant was a median 6% above that of a method in VASP, and the static one 9%. In this cell, the program warned that the k-points may be too few for this response.", "electronic_dielectric_constant": 12.9, "static_dielectric_constant": 24.4, "mean_born_charges_e": {"Ge": 2.74, "Se": -0.81, "Te": 0.84}}, "notes_on_the_results": {"remarks": ["One melt gave no relaxation. The relaxation stalled."]}, "run_times": ["r²SCAN+rVV10 relaxation, perturbation theory with a field and Allen–Feldman sums in our DFT code (100 atoms): 1,347 s on 16 vCPUs (AMD EPYC)."]}